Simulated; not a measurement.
{"formula": "BiTeI", "space_group": "P2_1/m", "property": "point defect", "of": {"defect": "Te on Bi's site"}, "method": {"name": "r²SCAN+rVV10 supercell at one k-point, searched from several starting structures in PBEsol, corrected for its size, and set against HSE06's band edges", "program": "VASP 6.6.1, with our DFT code for the band edges and the permittivity, and pydefect 0.10.1 for the correction"}, "notes": ["Charges from +1 to −3 were calculated, in a supercell of 48 atoms whose images lie 13.5 Å apart. There, at one mean-value k-point, away from Γ, VASP relaxed 20 defect structures with PBEsol, and then, with r²SCAN+rVV10, the best at each charge that the defect held. A relaxation stops, often at its first step in the second functional, once it is predicted to gain under 4 meV more in the first or 8 meV in the second, and that gain is counted. One that runs out of steps may have up to 50 meV left. The size correction (after Kumagai and Oba) uses a static permittivity of 8 to 36 by axis.", "Only the nearest neighbours are listed, so longer bonds may be left out.", "The remaining notes are on the crystal's structure and ground state.", "Without spin–orbit coupling, the gap in r²SCAN+rVV10 of a compound of Pb, Bi or Po can be far wider than the real one, as it is in PbTe and Bi₂Te₃.", "With spin–orbit coupling a gap in r²SCAN+rVV10 is usually too narrow, so it needn't be nearer the real one than the gap without."], "caution": "Some of these results are doubtful; see the notes after them.", "values": {"host_band_gap_eV": 1.73, "stable_charges": null, "transition_levels": [{"charges": "+1/0", "above_valence_band_eV": null, "below_conduction_band_eV": null}, {"charges": "0/-1", "above_valence_band_eV": null, "below_conduction_band_eV": null}, {"charges": "-1/-3", "above_valence_band_eV": 1.53, "below_conduction_band_eV": 0.2}], "formation_energy_with_fermi_level_at_valence_band_top_eV": {"+1": 0.9, "0": null, "-1": 3.17, "-2": 4.73, "-3": 6.24}, "formation_energy_with_fermi_level_in_mid_gap_eV": null, "growth_for_these_energies": {"chemical_potentials_from_elements_at_0_K_eV": {"Te": -0.42, "Bi": -0.04}, "in_equilibrium_with": ["solid Bi₂Te₃ from the Materials Project", "solid Bi₄Te₃ from the Materials Project"]}, "unpaired_electrons": {"+1": 0, "0": 1, "-1": 0, "-3": 0}}, "structure": {"cell": {"a": 6.97, "b": 4.36, "c": 7.677, "beta": 90.81}, "sites": [["Bi", "2e", 0.0129, 0.25, 0.2288], ["Te", "2e", 0.7359, 0.25, 0.9208], ["I", "2e", 0.273, 0.25, 0.5887]], "relaxed_in": "r²SCAN+rVV10", "starting_structure": "a calculated one from the Alexandria database"}, "ground_state": {"method": "r²SCAN+rVV10", "program": "our DFT code", "energy_above_hull_meV_per_atom": 10, "magnetic_order": "none"}, "notes_on_the_results": {"notes": ["Aligned by the mean electrostatic potential, HSE06's valence-band top lies 0.19 eV below r²SCAN+rVV10's, and its conduction-band bottom 0.07 eV above r²SCAN+rVV10's, whose gap is 1.46 eV with the supercell's settings. These values leave out spin–orbit coupling, which narrows the ground state's gap by 1.02 eV. Unless it is said below, a deep level stays put while those edges move, so its depth changes by that edge's shift.", "The charges' crossing (+1/−1) lies 1.14 eV above the valence-band top. The level (−1/−3) takes more than one electron at once, but there the charge −2 lies 0.02 eV higher, so near that a negative U isn't shown.", "At a charge of +1, it has 3 Te at 2.89 Å and 3 I at 3.25 Å, where Bi had 3 Te at 3.03 Å and 3 I at 3.28 Å. At a charge of −1, it has 2 Te at 2.80 Å and 2 I at 3.38 Å, where Bi had 3 Te at 3.03 Å and 3 I at 3.28 Å (of which 1 Te is now 3.67 Å away and 1 I is now 3.67 Å away), and lies 0.4 Å off the site. At a charge of −3, it has 1 Te at 2.72 Å and 1 Bi at 2.89 Å, where Bi had 3 Te at 3.03 Å and 3 I at 3.28 Å (of which 2 Te are now 3.67 to 3.80 Å away and 3 I are now 3.53 to 4.13 Å away), and lies 1.3 Å off the site, and one Te atom has moved 0.8 Å away from the defect's site. At a charge of 0 the defect has the localised electron. 33% of its orbital is on one Te, with 26% on another Te and 11% on one I nearby. The first Te's 3 bonds to Te, of 2.89 Å, change by between −0.05 and +0.39 Å.", "By these energies the crystal can't form from I₂ at 1000 K and 1 bar (−1.06 eV for I), so the growth that needs the least of that gas is taken, whether or not it is the best.", "The following capture's numbers are only for information, and aren't settled, since the energy of one of its two charges isn't. At a charge of 0 the defect can capture a hole from the valence-band top, which frees 1.00 eV. The atoms then move, by 6.8 amu^½ Å in mass-weighted distance, and give 0.46 eV to phonons, so the emission peaks at 0.54 eV. Of that relaxation, 0.08 eV is the correction for the cell's size, mostly for the ions' polarisation beyond it. The motion and its forces are only those within the cell. By the forces that set off that motion, the phonons' mean energy is 9 meV, and so the Huang–Rhys factor is 50. That makes the band 0.15 eV wide at half its height in the cold, and 0.37 eV at 300 K. The two states' parabolas cross 0.16 eV up, which is the classical barrier to capture without light. Any error in HSE06's gap passes into these energies.", "That near the conduction-band bottom, and at so high a charge, (−1/−3) may not lie in the gap at all, given the error of the correction for the cell's size.", "At a charge of 0 the electron is loosely trapped. In our tests such ones came out up to 1.1 eV deeper than in HSE06, so that charge's energy and levels aren't settled. That charge may be the lowest in mid-gap, so the energy there isn't settled.", "These numbers aren't settled, and are only for information. The charges that came out stable are +1, 0, −1 and −3. With the Fermi level at the valence-band top, the formation energy came out at 1.90 eV at a charge of 0. A localised carrier's energy is from an orbital of the distorted cell without it, and moves with its band edge from r²SCAN to HSE06. Counted from the valence-band top, the runs put the level (+1/0) at 1.00 eV and the level (0/−1) at 1.28 eV. In mid-gap the formation energy came out at 1.76 eV.", "The remaining notes are on the crystal's structure and ground state.", "The crystal lies 10 meV per atom above another structure of this formula, one from the Materials Project in space group P3m1."], "on_the_method": {"known_error": "This sort of defect wasn't checked systematically, but donors' levels deeper than 0.1 eV were 0.4 eV from measured ones on average, and anion vacancies' 0.6 eV; formation energies were 0.5 eV off for Schottky and Frenkel pairs, nearly all in halides, and a like calculation of neutral oxygen vacancies was 0.8 eV off."}}, "run_times": {"this_property": ["Our DFT code, r²SCAN single point, 2 runs (6 atoms): 10 s (48 k-points) and 14 s (168 k-points) on 4 vCPUs (Intel Xeon).", "Our DFT code, r²SCAN single point with band energies, 4 runs (6 atoms): from 11 s (105 k-points, bands at 4 k-points) to 26 s (48 k-points, bands at 95 k-points) on 4 vCPUs (Intel Xeon), summing to 65 s.", "Our DFT code, HSE06 single point with band energies (6 atoms, 48 k-points, bands at 5 k-points): 60 s on 16 vCPUs (AMD EPYC).", "Our DFT code, r²SCAN DFPT Γ-point phonons, permittivity and Born charges with their ground state (6 atoms, 72 k-points, 270-point k-mesh for the density and further k-points of its own for the field's response): 55 s on 16 vCPUs (AMD EPYC).", "pydefect, finite-size charge corrections, 28 runs: 2 to 5 s each on 4 vCPUs, summing to 99 s.", "Its runs, timed or not, include those on the perfect crystal, and any on an element, but not those behind its hull of competing phases."]}}